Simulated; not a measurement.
{"formula": "Si2Te3", "space_group": "P-31m", "property": "optical response and colour of a metal", "method": {"name": "r²SCAN+rVV10", "program": "dft", "known_error": "In our tests on 21 metals, its reflectance near 633 nm missed the measured one by 4 percentage points in the median, but by 19 to 28 in copper, TiN and AuAl₂, and in an earlier test by 38 in VN."}, "notes": ["The spectrum is that of independent particles, without local fields or spin–orbit coupling. The free electrons' damping isn't calculated, but taken as 0.1 eV. The transitions between bands are smeared by 0.1 eV, and their lifetimes, which would smooth peaks and dips, are left out.", "A reflectance is a flat surface's at normal incidence, and the colour is that of its mirror reflection in daylight. They and ε are means over polarisations. The film is free-standing and has that mean ε, and the sunlight is AM1.5G. The sphere is far smaller than the wavelength, and a value for a range is a mean over photon energy.", "Local fields would change ε most for light polarised perpendicular to its layers.", "The lowest plasmon is taken as the first energy at which ε₁ rises through zero with an ε₂ under 2, or under 5 if that zero is sharp. The strongest peak of energy loss can lie far higher. Over 8 eV ε₁ often grazes zero, so the plasmon can be many eV wide, and another zero could have counted. Its energy hasn't been tested against measurement."], "values": {"unscreened_plasma_energy_of_free_electrons_eV": 2.55, "least_unscreened_plasma_energy_over_polarisations_eV": 1.88, "polarisation_of_plasmon_and_onset": "across c", "lowest_plasmon_eV": 17.08, "interband_onset_eV": null, "reflectance_percent": {"450 nm": 47, "550 nm": 42, "633 nm": 39, "650 nm": 39}, "permittivity_at_633_nm": {"ε1": 16, "ε2": 8.1}, "interband_ε2": {"0.5 eV": 5.6, "0.75 eV": 6.4, "1 eV": 3.1, "1.25 eV": 3.4, "1.5 eV": 5.3, "2 eV": 8.2, "3 eV": 19, "5 eV": 12}, "colour_CIELAB": {"L*": 71, "a*": -1, "b*": -5, "C*": 5}, "sunlight_absorbed_by_an_opaque_piece_percent": 61, "daylight_through_a_10_nm_film_percent": 31, "width_of_hyperbolic_range_eV": 0.0, "absorption_of_a_small_sphere_in_water_um2_per_um3": {"400 to 700 nm": 6.4, "700 to 1350 nm": 2.4}, "mean_interband_ε2_from_800_to_2500_nm": 4.6}, "structure": {"cell": {"a": 6.783, "c": 7.09}, "sites": [["Si", "2c", "1/3", "2/3", 0], ["Si", "2e", 0, 0, 0.1613], ["Te", "6k", 0.3569, 0, 0.2565]], "relaxed_in": "r²SCAN+rVV10", "starting_structure": "a calculated one from the Alexandria database"}, "ground_state": {"method": "r²SCAN+rVV10", "program": "dft", "energy_above_hull_meV_per_atom": 97, "magnetic_order": "none"}, "notes_on_the_results": {"notes": ["The free electrons' plasma energy is 2.55 eV (2.8 across c and 1.9 along c). The plasmon is given for light polarised across c, where the crystal conducts best. That polarisation's ε₁ first rises through zero at 0.69 eV, but with an ε₂ of 12 that is too damped to count as a plasmon. The lowest zero that is sharp, or has little loss, is the plasmon at 17.08 eV.", "Up to 8 eV, the mean ε₂ of the transitions between bands has a local peak of 19 at 2.9 eV. For light polarised across c, the ε₂ of the transitions between bands is already over 1 at 0.3 eV, the lowest energy that is looked at, so no onset is given. A clear window, in which it stays under 1 just above the plasmon, is looked for only where the plasmon lies under 5 eV.", "At 633 nm, depending on the polarisation, it reflects 41% across c and 35% along c, a contrast of 5 points by the unrounded values.", "Between 0.5 and 5 eV, a small sphere of it in water absorbs with its most prominent peak at 0.84 eV, where its cross-section for each volume is 5.8 μm² per μm³ and ε is 1.4 + 7.6i for the polarisation that absorbs most. By 5 eV that cross-section has risen further, to 44. The sphere's plasmon needs ε₁ near −3.5 and a small ε₂.", "From 3.73 eV to 5.01 eV, ε₁ is negative for one polarisation and positive for another, and that is the widest of several such stretches. But to count as hyperbolic it has to be larger in size than ε₂ in both, and no such range is 0.05 eV wide. Within that stretch it comes nearest at 4.38 eV, where ε is −2.1 + 14i across c and 2.4 + 16i along c.", "The remaining notes are on the crystal's structure and ground state.", "The crystal lies 97 meV per atom above another structure of this formula, one from our own calculations in space group P1."]}, "run_times": {"this_property": ["r²SCAN+rVV10 single point with independent-particle optics (10 atoms, 294 k-points, 77 empty bands): 30 min on 4 vCPUs (AMD EPYC)."]}}